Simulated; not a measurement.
{"material": "Hf₅Ga₃ on GaAs(110)", "family": "metallic compounds on III–V and II–VI semiconductors", "design": {"semiconductor": "GaAs", "face": "(110)", "contact": "Hf5Ga3"}, "name": "Hf₅Ga₃ on GaAs(110)", "semiconductor": "GaAs", "semiconductor_face": "(110)", "contact": "Hf5Ga3", "contact_structure": "relaxed from COD 1523286", "contact_space_group": "P6_3/mcm", "spin": "none, so any magnetic order is left out", "terminating_element": null, "segregated_element": null, "method": "Periodic cells of alternating semiconductor and contact, each with two interfaces and its own orientation of the contact, which takes the strain. The learned potential PET-MAD chose each cell's endings and arrangement. Our DFT code then relaxed all but the semiconductor's middle in r²SCAN (PAW, 480 eV). A barrier joins r²SCAN's Fermi level to the bulk's HSE06 band edges through the electrostatic potential in that middle, with spin–orbit coupling in the valence edge. It and the interface energy are means of the cell's two interfaces. The interface energy is against the bulk semiconductor and the strained contact, whose strain energy is the learned potential's, at the chemical potentials given, which are in the middle of any range that is left free, and against the pure element for any added atoms. That with no reservoir has each cell at the potentials that favour it least, of those that the two crystals allow. A relaxation has settled once its forces are under 0.12 eV/Å and the next step promises under 0.03 eV, or once they are under 0.35 eV/Å and two steps have gained under 0.03 eV.", "check_against_measurements": {"summary": "This method failed its comparison with measurements on such contacts. Against 47 published barriers of cleanly laid contacts on III–V crystals, nearly all pure metals and two on an antimony-covered face, it was 0.30 eV off (root mean square), and 0.19 eV too low on average. The difference between two contacts on one crystal was 0.22 eV off, which is worse than the 0.17 eV of predicting none, though the difference between two semiconductors under one metal did beat that. These compounds, the ordered alloys and interface energies are unchecked. So these values are this method's, and aren't known to be a real contact's.", "properties": {}}, "notes": ["arsenic's chemical potential is against its layers as r²SCAN relaxed them, which lie much further apart than in grey arsenic", "every interface is clean and at 0 K; the search lets the outer 3 to 4 Å of each crystal mix, which for a reactive metal can take up most or all of the contact, as that may be only 11 Å thick", "the search is short and can miss the lowest arrangement, and the barriers have no image lowering or band bending", "the k-mesh is shifted to leave out the zone's centre, so states at a band's very edge aren't sampled; a negative barrier means that the Fermi level lies in the band, and its size is rough", "VASP supplied the band edges' small steps from the k-mesh to the true extrema, and the spin–orbit shift"], "caution": "Some of these results are doubtful; see the notes after them.", "electron_barrier_eV": 0.31, "hole_barrier_eV": 0.92, "hse06_band_gap_eV": 1.23, "interface_energy_J_per_m2": -0.0, "interface_energy_with_no_reservoir_J_per_m2": 0.25, "values_are": "means over the cells", "cells_without_a_result": 0, "barrier_standard_error_eV": 0.14, "barrier_standard_error_is": "from the 0.14 eV by which such a contact's cells usually scatter", "chemical_potentials_against_the_elements_eV": {"Ga": -0.45, "As": -0.45, "Hf": -0.55}, "cells": [{"contact_face": "(10-10)", "contact_strains_percent": [0.7, -0.2], "area_angstrom2": 45.5, "formula": "As26Ga36Hf22", "electron_barrier_eV": 0.31, "hole_barrier_eV": 0.92, "interface_energy_J_per_m2": -0.0, "k_mesh": [6, 4, 1], "largest_force_eV_per_angstrom": 0.063, "relaxation_settled": true, "thickest_mixed_layer_angstrom": 0.2, "contact_atoms": 34, "contact_atoms_over_3.6_angstrom_from_the_semiconductors": 20, "structure_from_the_learned_potential": {"lattice_angstrom": [[0.0, 5.671, 0.0], [-8.019, 0.0, 0.0], [4.01, -0.005, 38.927]], "species": ["Ga", "Ga", "Hf", "Hf", "Hf", "Hf", "As", "Ga", "Hf", "Hf", "As", "Ga", "Ga", "As", "As", "Ga", "Ga", "Ga", "As", "As", "Ga", "As", "Ga", "As", "Ga", "As", "Ga", "As", "Ga", "As", "Ga", "As", "Ga", "As", "Ga", "As", "Ga", "As", "Ga", "As", "Ga", "As", "Ga", "As", "Ga", "As", "Ga", "As", "As", "As", "Ga", "Ga", "Ga", "As", "As", "Ga", "Ga", "As", "Hf", "Hf", "Ga", "As", "Hf", "Hf", "Hf", "Hf", "Ga", "Ga", "Ga", "Ga", "Hf", "Hf", "Hf", "Hf", "Ga", "Ga", "Hf", "Hf", "Hf", "Hf", "Hf", "Hf", "Ga", "Ga"], "cartesian_positions_angstrom": [[-6.328, 5.918, -15.271], [-1.458, 3.077, -15.254], [-3.895, 4.475, -14.942], [-3.884, 1.636, -14.894], [-6.921, 3.082, -14.245], [-0.83, 5.957, -14.176], [-4.786, 3.066, -12.719], [-3.018, 5.835, -12.694], [-2.145, 3.042, -12.566], [-5.727, 5.857, -12.55], [0.027, 4.482, -11.976], [-7.832, 1.834, -11.863], [-3.854, 5.656, -10.264], [-1.97, 1.608, -10.112], [-6.136, 1.358, -10.01], [-0.095, 5.632, -9.732], [-5.953, 2.854, -8.034], [-2.041, 2.823, -7.998], [-3.988, 4.313, -8.135], [-0.016, 4.144, -7.901], [-4.01, 0.0, -6.015], [-6.015, 1.418, -6.015], [0.0, 0.0, -6.015], [-2.005, 1.418, -6.015], [-2.005, 2.835, -4.01], [-4.01, 4.253, -4.01], [-6.015, 2.835, -4.01], [0.0, 4.253, -4.01], [0.0, 0.0, -2.005], [-2.005, 1.418, -2.005], [-4.01, 0.0, -2.005], [-6.015, 1.418, -2.005], [-6.015, 2.835, 0.0], [0.0, 4.253, 0.0], [-2.005, 2.835, 0.0], [-4.01, 4.253, 0.0], [-4.01, 0.0, 2.005], [-6.015, 1.418, 2.005], [0.0, 0.0, 2.005], [-2.005, 1.418, 2.005], [-2.005, 2.835, 4.01], [-4.01, 4.253, 4.01], [-6.015, 2.835, 4.01], [0.0, 4.253, 4.01], [0.0, 0.0, 6.015], [-2.005, 1.418, 6.015], [-4.01, 0.0, 6.015], [-6.015, 1.418, 6.015], [-4.033, 4.145, 7.9], [-8.003, 4.31, 8.132], [-6.055, 2.822, 7.999], [-1.952, 2.856, 8.033], [-4.114, 5.629, 9.736], [-2.132, 1.353, 10.008], [-5.989, 1.604, 10.113], [-7.882, 5.665, 10.25], [-3.819, 1.834, 11.871], [-3.986, 4.474, 11.973], [-1.72, 5.852, 12.556], [-6.159, 3.035, 12.568], [-7.028, 5.818, 12.685], [-0.785, 3.054, 12.718], [-4.843, 5.956, 14.175], [-2.918, 3.079, 14.246], [-7.896, 1.63, 14.888], [-7.907, 4.471, 14.934], [-5.472, 3.072, 15.253], [-2.32, 5.913, 15.27], [-6.305, 5.907, 16.742], [-1.479, 3.049, 16.75], [-3.9, 4.483, 17.132], [-3.901, 1.647, 17.16], [-6.944, 3.061, 17.803], [-0.843, 5.892, 17.804], [-3.038, 5.886, 19.462], [-4.744, 3.078, 19.462], [-5.936, 5.899, 19.462], [-1.844, 3.054, 19.463], [-6.942, 3.058, 21.125], [-0.842, 5.889, 21.124], [-3.9, 1.646, 21.764], [-3.899, 4.481, 21.792], [-1.476, 3.047, 22.174], [-6.301, 5.906, 22.183]]}, "structure_relaxed_in_r2scan": {"lattice_angstrom": [[0.0, 5.671, 0.0], [-8.019, 0.0, 0.0], [4.006, 0.008, 38.922]], "species": ["Ga", "Ga", "Hf", "Hf", "Hf", "Hf", "As", "Ga", "Hf", "Hf", "As", "Ga", "Ga", "As", "As", "Ga", "Ga", "Ga", "As", "As", "Ga", "As", "Ga", "As", "Ga", "As", "Ga", "As", "Ga", "As", "Ga", "As", "Ga", "As", "Ga", "As", "Ga", "As", "Ga", "As", "Ga", "As", "Ga", "As", "Ga", "As", "Ga", "As", "As", "As", "Ga", "Ga", "Ga", "As", "As", "Ga", "Ga", "As", "Hf", "Hf", "Ga", "As", "Hf", "Hf", "Hf", "Hf", "Ga", "Ga", "Ga", "Ga", "Hf", "Hf", "Hf", "Hf", "Ga", "Ga", "Hf", "Hf", "Hf", "Hf", "Hf", "Hf", "Ga", "Ga"], "cartesian_positions_angstrom": [[-6.325, 5.946, -15.29], [-1.473, 3.039, -15.253], [-3.912, 4.466, -14.954], [-3.877, 1.617, -14.9], [-6.921, 3.06, -14.319], [-0.859, 5.922, -14.273], [-4.818, 3.083, -12.737], [-3.022, 5.806, -12.716], [-2.196, 3.04, -12.532], [-5.741, 5.869, -12.575], [0.01, 4.486, -12.017], [-7.879, 1.788, -12.02], [-3.868, 5.675, -10.256], [-1.952, 1.615, -10.082], [-6.081, 1.362, -10.018], [-0.054, 5.639, -9.755], [-5.949, 2.852, -8.036], [-2.045, 2.841, -7.988], [-3.984, 4.329, -8.123], [-0.007, 4.152, -7.898], [-4.01, 0.0, -6.015], [-6.015, 1.418, -6.015], [0.0, 0.0, -6.015], [-2.005, 1.418, -6.015], [-2.005, 2.835, -4.01], [-4.01, 4.253, -4.01], [-6.015, 2.835, -4.01], [0.0, 4.253, -4.01], [0.0, 0.0, -2.005], [-2.005, 1.418, -2.005], [-4.01, 0.0, -2.005], [-6.015, 1.418, -2.005], [-6.015, 2.835, 0.0], [0.0, 4.253, 0.0], [-2.005, 2.835, 0.0], [-4.01, 4.253, 0.0], [-4.01, 0.0, 2.005], [-6.015, 1.418, 2.005], [0.0, 0.0, 2.005], [-2.005, 1.418, 2.005], [-2.005, 2.835, 4.01], [-4.01, 4.253, 4.01], [-6.015, 2.835, 4.01], [0.0, 4.253, 4.01], [0.0, 0.0, 6.015], [-2.005, 1.418, 6.015], [-4.01, 0.0, 6.015], [-6.015, 1.418, 6.015], [-4.02, 4.153, 7.899], [-7.996, 4.329, 8.123], [-6.057, 2.842, 7.986], [-1.942, 2.854, 8.035], [-4.069, 5.643, 9.754], [-2.076, 1.366, 10.016], [-5.967, 1.617, 10.079], [-7.885, 5.678, 10.252], [-3.879, 1.789, 12.02], [-4.008, 4.488, 12.014], [-1.741, 5.874, 12.572], [-6.213, 3.043, 12.531], [-7.039, 5.806, 12.709], [-0.816, 3.092, 12.733], [-4.878, 5.925, 14.27], [-2.918, 3.066, 14.316], [-7.895, 1.622, 14.895], [-7.928, 4.472, 14.951], [-5.49, 3.044, 15.25], [-2.323, 5.952, 15.286], [-6.326, 5.9, 16.766], [-1.473, 3.014, 16.776], [-3.881, 4.476, 17.076], [-3.928, 1.644, 17.2], [-6.936, 3.054, 17.804], [-0.852, 5.886, 17.806], [-3.048, 5.843, 19.459], [-4.745, 3.123, 19.459], [-5.927, 5.901, 19.459], [-1.873, 3.057, 19.46], [-6.935, 3.055, 21.114], [-0.851, 5.887, 21.112], [-3.926, 1.645, 21.719], [-3.88, 4.477, 21.842], [-1.471, 3.015, 22.142], [-6.324, 5.901, 22.152]]}}], "notes_on_the_results": {"notes": ["a negative interface energy may mean that the two crystals gain by reacting, or may come from where a free chemical potential was put in its range. The barrier is that of the arrangements found, and another search could give a different one", "the search could add or remove atoms at the chemical potentials given, as if from a reservoir, and the interface energy includes what that gained; had the two crystals been their only source, with pure elements left over, the same cells would give 0.25 J/m², or less if those elements reacted in turn", "the calculated gap is 0.2 to 0.4 eV narrower than the measured one"]}, "run_times": ["structure search with the learned potential PET-MAD (84 atoms): 428 s on 16 vCPUs (AMD EPYC).", "r²SCAN relaxation in our DFT code (84 atoms): 122 s on 16 vCPUs (AMD EPYC).", "r²SCAN single point in our DFT code (84 atoms): 492 s on 16 vCPUs (AMD EPYC)."]}